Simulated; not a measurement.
{"formula": "Ba4CmIr3O12", "space_group": "C2/m", "property": "relaxed structure and formation energy", "method": {"name": "r²SCAN", "program": "The DFT code, and the DFT code for spin–orbit coupling, in r²SCAN's locally collinear form", "known_error": "On compounds of Pa to Cm in our tests, with or without rVV10, it missed over 50 measured formation enthalpies by 0.07 to 0.08 eV per atom and 147 volumes by 2.2% on average."}, "notes": ["DFT took every step of the relaxation. No distortion of lower symmetry was looked for, except any that an order of spins or orbitals brings, so the crystal may be unstable against one.", "The hull is built from a list of measured and predicted phases of these elements, in the same method. Most of those were relaxed by a learned potential and then loosely by DFT, which in a few left the potential's cell as it was.", "In our tests the cohesive energies of 22 transition metals missed by 0.4 eV per atom on average, and a compound carries its elements' errors in proportion.", "In our tests the cohesive energies of Th to Cm missed by up to 1 eV per atom.", "The density takes Cm's mass number as 247.", "The states at the Fermi level are averaged over about 0.1 eV.", "A label such as Ba1 counts that element's sites, in the structure's order.", "Our list of phases has no other structure of this formula, so none was compared.", "Nearly all the compounds of Cm from which the hull is built are copies of like elements' compounds, so a missing competing phase is likelier than usual.", "Curium has no stable isotope, so this crystal is radioactive.", "Without a U, r²SCAN can turn an insulating oxide or halide with moments into a metal.", "The magnetic orders were compared without spin–orbit coupling, which is strong on Ir, and can change which is lowest.", "r²SCAN can give a metal moments that are too large, or that the real one lacks, and can choose the wrong order."], "values": {"formation_energy_eV_per_atom": -2.184, "energy_above_hull_meV_per_atom": 0, "cohesive_energy_eV_per_atom": 5.55, "band_gap_eV": 0.0, "states_at_fermi_level_per_eV_per_atom": 0.35, "unenhanced_sommerfeld_coefficient_mJ_per_K2_per_mol_of_atoms": 0.82, "density_g_per_cm3": 8.71, "volume_Å3_per_atom": 14.91, "magnetic_order": "antiferromagnetic", "kind_of_order_is_decided_in_this_method": true, "net_moment_μB_per_formula_unit": 0.0, "formation_energy_with_spin_orbit_eV_per_atom": -2.203, "band_gap_with_spin_orbit_eV": 0.0, "states_at_fermi_level_with_spin_orbit_per_eV_per_atom": 0.18, "dimensions_of_bonding": 3, "is_polar": false, "nearest_neighbours_Å": {"Ir–O": 1.94, "Cm–O": 2.24, "Ba–O": 2.74}, "neighbours": {"Ba1": "11 O at 2.74 to 3.05 Å [1 more O at 3.52 Å]", "Ba2": "12 O at 2.77 to 3.34 Å [BaO₁₂ cuboctahedron]", "Cm": "6 O (4 at 2.24 and 2 at 2.26 Å) [CmO₆ octahedron]", "Ir1": "6 O (2 at 2.02 and 4 at 2.03 Å) and 2 Ir at 2.53 Å [IrO₆ octahedron, angles 86 to 94°]", "Ir2": "6 O at 1.94 to 2.06 Å and 1 Ir at 2.53 Å [IrO₆ octahedron, angles 85 to 94°]", "O1": "1 Ir at 1.94 Å, 1 Cm at 2.26 Å and 3 Ba (1 at 2.94 and 2 at 3.00 Å)", "O2 and O4": "2 Ir at 2.02 to 2.06 Å (76 to 77° apart) and 4 Ba at 2.74 to 3.05 Å", "O3": "1 Ir at 1.95 Å, 1 Cm at 2.24 Å and 4 Ba at 2.83 to 3.34 Å"}, "shortest_distances_of_other_pairs_Å": {"Ba–Ir": 3.52, "Ba–Cm": 3.72}, "lowest_mixture_of_other_formulas": [{"formula": "Ba3CmIr2O9", "space_group": "P6_3/mmc", "share_of_atoms": 0.75, "formation_energy_eV_per_atom": -2.293, "structure_is_by_analogy": true}, {"formula": "BaIrO3", "space_group": "Pnma", "share_of_atoms": 0.25, "formation_energy_eV_per_atom": -1.826, "structure_is_from": "our own calculations"}], "energy_above_that_mixture_meV_per_atom": -7}, "structure": {"cell": {"a": 10.227, "b": 5.927, "c": 10.58, "beta": 111.57}, "sites": [["Ba", "4i", 0.129, 0, 0.3907], ["Ba", "4i", 0.2776, 0, 0.8506], ["Cm", "2a", 0, 0, 0], ["Ir", "2d", 0, 0.5, 0.5], ["Ir", "4i", 0.4262, 0, 0.2437], ["O", "4i", 0.2362, 0, 0.1108], ["O", "4i", 0.3761, 0, 0.6115], ["O", "8j", 0.0197, 0.2635, 0.8556], ["O", "8j", 0.1178, 0.265, 0.6338]], "relaxed_in": "r²SCAN", "before_relaxation": {"source": "a guess, made by putting other elements into another crystal's structure, with its cell estimated from like compounds, by learned potentials and a fit to DFT's volumes", "space_group": "C2/m", "cell": {"a": 10.279, "b": 5.918, "c": 10.567, "beta": 111.68}, "sites": [["Ba", "4i", 0.1295, 0, 0.3859], ["Ba", "4i", 0.2786, 0, 0.8581], ["Cm", "2a", 0, 0, 0], ["Ir", "2d", 0, 0.5, 0.5], ["Ir", "4i", 0.4278, 0, 0.2442], ["O", "4i", 0.2363, 0, 0.1095], ["O", "4i", 0.3753, 0, 0.6081], ["O", "8j", 0.0188, 0.2648, 0.8564], ["O", "8j", 0.1175, 0.2686, 0.6339]]}}, "notes_on_the_results": {"notes": ["The values with spin–orbit coupling rest on a further run, with no atom moved and the spins started along c. All the others leave it out. With Pa to Cm we haven't tested the coupling's effect on the formation energy against measurement, and it can differ much between functionals and between programs. The states vary steeply with energy near the Fermi level, so their average can be far from the density at that level itself.", "Through its 11 O, Ba1 shares faces with 7 Ba and 5 Ir, edges with 1 Cm and 1 Ir, and corners with 8 Ba and 3 Ir. Through its 12 O, Ba2 shares faces with 7 Ba, 3 Cm and 4 Ir, and corners with 8 Ba and 3 Ir. Through its 6 O, Cm shares faces with 6 Ba, edges with 2 Ba, and corners with 6 Ir. Through its 6 O, Ir1 shares faces with 6 Ba and 2 Ir, and corners with 6 Ba. Through its 6 O, Ir2 shares faces with 6 Ba and 1 Ir, an edge with 1 Ba, and corners with 3 Ba and 3 Cm.", "The formation energy is relative to bcc Ba, antiferromagnetic distorted double hcp Cm, fcc Ir and O₂ molecules.", "The BaIrO₃ in the mixture lies 11 meV per atom below a measured form, which is in space group C2/m (COD 4124001).", "The relaxed crystal is itself among the listed phases, one built by analogy with a form of Ba₄NdIr₃O₁₂.", "Its Fermi level lies about 0.3 eV below a gap of about 0.3 eV, with 4 holes between them for every 40 atoms.", "The spins' common axis was held where it started, and another may be lower in energy.", "With spin–orbit coupling, Ir's spin density can point many ways within each atom, and r²SCAN has no unique form for that. The run with it takes the locally collinear form, which follows the spin's direction at each point. The gap and Ir's spin can depend strongly on that choice, and on the code. The projected form, which is the DFT code's default and takes only the spin along one axis, tends to give narrower gaps, and the multicollinear form wider ones. None is known to be the most accurate. We haven't tested this form's energies or densities of states against another code."]}, "run_times": {"relaxation_and_ground_state": ["r²SCAN single point (20 atoms, 32 k-points, spin-polarised): 2.0 min on 4 vCPUs (Intel Xeon).", "r²SCAN single point, 18 runs (spin-polarised): from 35 s (20 atoms, 120 k-points, light settings) to 4.7 min (40 atoms, 200 k-points) on 16 vCPUs (Intel Xeon), summing to 23 min.", "r²SCAN relaxation, 3 runs (spin-polarised): from 6.5 min (20 atoms, 147 k-points, 9 steps) to 25 min (40 atoms, 80 k-points, 9 steps) on 16 vCPUs (Intel Xeon), summing to 49 min.", "r²SCAN single point with band energies (40 atoms, 200 k-points, bands at 136 k-points, spin-polarised): 12 min on 16 vCPUs (Intel Xeon).", "r²SCAN single point (40 atoms, 36 k-points, with the density of states on a finer mesh, spin-polarised): 2.9 min on 16 vCPUs (Intel Xeon).", "r²SCAN+SOC single point (40 atoms, 36 k-points, with the density of states on a finer mesh): 26 min on 16 vCPUs (Intel Xeon).", "Together these used 31 vCPU-hours."]}}